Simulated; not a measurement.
{"formula": "V6W5Cr", "space_group": "Immm", "property": "relaxed structure and formation energy", "method": {"name": "r²SCAN", "program": "dft", "known_error": "On magnetic metals in our tests, it missed measured formation enthalpies by 0.08 eV per atom and volumes by 2% on average. Its competing phases and elements may have used any of our builds. Put on one zero, their energies agreed within 0.13 meV per atom in nine of ten, but about one magnetic run in fifty ended in another state."}, "notes": ["A learned potential took the relaxation's first steps, and DFT finished it. No distortion of lower symmetry was looked for, except any that an order of spins or orbitals brings, so the crystal may be unstable against one.", "The values with spin–orbit coupling rest on a further run, with no atom moved and the spins started along c. All the others leave it out.", "The hull is built from a list of measured and predicted phases of these elements, in the same method. Most of those were relaxed by a learned potential and then loosely by DFT, which in a few left the potential's cell as it was.", "In our tests the cohesive energies of 22 transition metals missed by 0.4 eV per atom on average, and a compound carries its elements' errors in proportion.", "The states at the Fermi level are averaged over about 0.1 eV.", "A label such as V1 counts that element's sites, in the structure's order.", "The formation energy is relative to bcc V, bcc W and antiferromagnetic bcc Cr.", "Our list of phases has no other structure of this formula, so none was compared.", "r²SCAN puts the magnetic metals Cr, Fe and Co too low in energy beside many of their compounds, so one that has been made can seem unstable, most of all where that element is among its competing phases. In our tests, the formation energies of CoSb, Co₂P, Zr₂Co, HfCo₂, FeGe, FeSi and Cr₃Si lay about 0.1 to 0.2 eV per atom above measured ones, but those of Pt's alloys with Cr or Fe (CrPt₃, FePt, FePt₃ and Fe₃Pt) lay about as far below.", "r²SCAN can give a metal moments that are too large, or that the real one lacks, and can choose the wrong order."], "values": {"formation_energy_eV_per_atom": -0.042, "energy_above_hull_meV_per_atom": 28, "cohesive_energy_eV_per_atom": 5.99, "band_gap_eV": 0.0, "states_at_fermi_level_per_eV_per_atom": 0.76, "unenhanced_sommerfeld_coefficient_mJ_per_K2_per_mol_of_atoms": 1.8, "density_g_per_cm3": 12.46, "volume_Å3_per_atom": 14.18, "magnetic_order": "antiferromagnetic", "kind_of_order_is_decided_in_this_method": true, "net_moment_μB_per_formula_unit": 0.0, "formation_energy_with_spin_orbit_eV_per_atom": -0.034, "band_gap_with_spin_orbit_eV": 0.0, "states_at_fermi_level_with_spin_orbit_per_eV_per_atom": 0.76, "dimensions_of_bonding": 3, "is_polar": false, "nearest_neighbours_Å": {"V–W": 2.62, "V–Cr": 2.63}, "neighbours": {"V1": "6 W (2 at 2.62 and 4 at 2.65 Å), 2 Cr at 2.63 Å and 6 V (1 at 3.02, 4 at 3.04 and 1 at 3.08 Å)", "V2": "1 Cr at 2.63 Å, 7 W (5 at 2.64, 1 at 2.65 and 1 at 2.67 Å) and 6 V (3 at 3.04, 1 at 3.06 and 2 at 3.07 Å)", "W1": "8 V (4 at 2.64 and 4 at 2.65 Å), 2 Cr at 3.05 Å and 4 W at 3.05 Å", "W2": "8 V (4 at 2.64 and 4 at 2.65 Å) and 6 W (4 at 3.05 and 2 at 3.07 Å)", "W3": "8 V (2 at 2.62, 4 at 2.64 and 2 at 2.67 Å), 2 Cr at 3.03 Å and 4 W (2 at 3.05 and 2 at 3.07 Å)", "Cr": "8 V at 2.63 Å and 6 W (4 at 3.03 and 2 at 3.05 Å)"}, "lowest_mixture_of_other_formulas": [{"formula": "VW", "space_group": "Imma", "share_of_atoms": 0.667, "formation_energy_eV_per_atom": -0.083, "structure_is_from": "OQMD"}, {"formula": "V2W", "space_group": "P-3m1", "share_of_atoms": 0.25, "formation_energy_eV_per_atom": -0.06, "structure_is_from": "Alexandria"}, {"formula": "Cr", "share_of_atoms": 0.083}], "energy_above_that_mixture_meV_per_atom": 28}, "structure": {"cell": {"a": 4.309, "b": 6.098, "c": 12.953}, "sites": [["V", "4g", 0, 0.2523, 0], ["V", "8l", 0, 0.2494, 0.3342], ["W", "2b", 0, 0.5, 0.5], ["W", "4i", 0, 0, 0.1667], ["W", "4j", 0.5, 0, 0.3351], ["Cr", "2c", 0.5, 0.5, 0]], "relaxed_in": "r²SCAN", "before_relaxation": {"source": "a calculated one from the Alexandria database", "space_group": "Immm", "cell": {"a": 4.322, "b": 6.131, "c": 12.991}, "sites": [["V", "4g", 0, 0.2555, 0], ["V", "8l", 0, 0.2472, 0.3356], ["W", "2b", 0, 0.5, 0.5], ["W", "4i", 0, 0, 0.1661], ["W", "4j", 0.5, 0, 0.3341], ["Cr", "2c", 0.5, 0.5, 0]]}}, "run_times": {"relaxation_and_ground_state": ["The learned potential PET-OMat, first guess at the structure, which DFT may not use (12 atoms): 7 s on 4 vCPUs (AMD EPYC).", "r²SCAN single point, 20 runs (12 atoms): from 14 s (72 k-points, spin-polarised) to 42 s (160 k-points, spin-polarised, light settings) on 4 vCPUs (AMD EPYC), summing to 9.9 min.", "r²SCAN single point, 25 runs: from 11 s (12 atoms, 192 k-points, spin-polarised, light settings) to 63 s (24 atoms, 120 k-points, spin-polarised, light settings) on 16 vCPUs (AMD EPYC), summing to 9.3 min.", "r²SCAN relaxation, 7 runs: from 9 s (12 atoms, 240 k-points, 6 steps) to 50 s (24 atoms, 270 k-points, spin-polarised, 4 steps) on 16 vCPUs (AMD EPYC), summing to 3.2 min.", "r²SCAN single point (12 atoms, 160 k-points, spin-polarised, light settings): 51 s on 4 vCPUs (AMD EPYC).", "r²SCAN single point with band energies (24 atoms, 270 k-points, bands at 152 k-points, spin-polarised): 87 s on 16 vCPUs (AMD EPYC).", "r²SCAN single point with density of states (24 atoms, 64 k-points, 512-point k-mesh for the density of states, spin-polarised): 39 s on 16 vCPUs (AMD EPYC).", "r²SCAN+SOC single point with density of states (24 atoms, 64 k-points, 512-point k-mesh for the density of states): 3.0 min on 16 vCPUs (AMD EPYC).", "Together these used 5.4 vCPU-hours."]}}